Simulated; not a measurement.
{"material": "amorphous Si₅₈H₄₂ at 1.818 g/cm³", "family": "covalent amorphous films", "design": {"base": "Si", "second": "H", "second_percent": 42, "third": null, "third_percent": 0, "fourth": null, "fourth_percent": 0, "packing": 87}, "nominal_atomic_percent": {"H": 42.0, "Si": 58.0}, "method": "One cell of this glass, which learned potentials quenched from the melt and DFT then relaxed. One cell's values scatter about the glass's. Springs hindered gas molecules from forming while it was hot, and where there is Si they also hinder any O from bonding to C or H. The density is an input. So fast a quench leaves far more dangling bonds than a real film has, and the composition may really crystallise or unmix. VASP then calculated the cells in r²SCAN+rVV10 at one k-point, without spin. A cell counts as relaxed if no force is over 0.15 eV/Å. A learned potential proposes how the ions follow a strain or a field, and directions in which it slides are pinned. That can leave one cell's modulus a fifth too high. The moduli are Voigt's averages, an upper bound. Neighbours are counted within 0.4 Å of the sum of their covalent radii but not across four-membered rings, and their means are over the atoms other than hydrogen. The mean bond length averages each kind of bond's median, and leaves out bonds to hydrogen. The formation energy is from the elements' crystals and molecules, whose runs had their own cutoff and k-meshes, with no correction. The electrons' responses are plain r²SCAN's. The spectrum is of independent electrons on a finer mesh, with the empty bands raised by HSE06's shift. The index is at 633 nm, from ε∞ in a finite field, with that spectrum's dispersion. A defect's absorption can pull a cell's index below √ε∞.", "check_against_measurements": {"summary": "Against measurements on deposited films, at their measured densities, this method's mean error, and its root-mean-square error in a change, were: Young's modulus 15% high and 31% (9 cases, and 4 with no value); index 31% high and 76% (10 cases, and 7 with no value); dielectric constant κ 4% low and 23% (13 cases, and 1 with no value). Over amorphous materials of all sorts, they were 1% high and 2% for 50 bond lengths, and 1% high and 13% for 53 coordination numbers. The index did no better than predicting no change. No formation energy or thermal conductivity was compared.", "properties": {"Young's modulus": {"bar": "missed, with an error in a change of 31%, against a bar of 22% and 143% for predicting no change", "least_change_taken_as_resolved": "37%"}, "dielectric constant κ": {"bar": "missed, with an error in a change of 23%, against a bar of 15% and 40% for predicting no change", "least_change_taken_as_resolved": "27%"}, "mean bond length": {"bar": "missed, with an error in a change of 2.7% among films, against a bar of 2% and 22% for predicting no change", "least_change_taken_as_resolved": "4%"}, "mean coordination number": {"bar": "missed, with an error in a change of 13% (15% among films), against a bar of 10% and 69% for predicting no change", "least_change_taken_as_resolved": "17%"}}, "failed": {"refractive index": "an error in a change of 76%, against a bar of 3.5% and 18% for predicting no change"}}, "atoms_in_the_cell": {"H": 60, "Si": 83}, "density_g_per_cm3": 1.818, "youngs_modulus_gpa": 50.437, "mean_coordination": 3.988, "mean_bond_length_angstrom": 2.336, "formation_energy_ev_per_atom": 0.158, "pressure_gpa": 1.538, "static_dielectric_constant": 8.425, "refractive_index": 3.004, "bulk_modulus_gpa": 32.39, "shear_modulus_gpa": 20.33, "electronic_dielectric_constant": 7.425, "hse06_gap_between_levels_at_gamma_ev": 1.609, "failures": [], "structure_from_the_learned_potential": {"cubic_cell_side_angstrom": 12.975, "positions_angstrom": {"H": [[8.453, 8.498, 11.66], [7.615, 11.36, 9.111], [2.815, 8.184, 10.942], [4.334, 9.372, 0.119], [2.339, 9.716, 1.76], [12.417, 10.264, 8.532], [7.84, 1.77, 10.954], [4.659, 8.686, 9.57], [0.401, 5.565, 8.92], [12.498, 7.242, 0.807], [5.42, 11.196, 12.374], [11.697, 6.161, 5.994], [11.983, 4.829, 12.32], [1.689, 8.874, 8.002], [0.399, 9.331, 0.478], [11.173, 7.311, 11.81], [12.051, 1.024, 8.242], [8.749, 5.386, 2.367], [6.051, 5.148, 0.283], [11.179, 12.22, 9.585], [10.019, 5.855, 4.744], [6.225, 3.537, 11.172], [11.783, 10.227, 10.841], [0.66, 3.726, 11.031], [8.07, 4.201, 12.669], [6.264, 1.849, 8.971], [2.204, 4.685, 12.921], [8.188, 6.541, 0.287], [9.689, 0.866, 8.647], [0.425, 8.791, 6.716], [1.636, 10.384, 12.09], [10.468, 12.099, 12.1], [8.972, 2.669, 0.615], [2.972, 3.256, 10.07], [0.244, 6.835, 2.867], [10.421, 7.034, 3.237], [0.193, 0.598, 10.359], [0.155, 8.461, 9.96], [10.554, 6.7, 9.315], [4.384, 5.021, 11.332], [6.117, 7.872, 12.648], [12.274, 11.301, 12.702], [8.298, 12.76, 11.369], [1.418, 4.552, 2.872], [3.126, 6.507, 1.104], [8.735, 3.66, 10.127], [1.783, 10.827, 8.378], [8.726, 12.056, 7.777], [10.44, 6.113, 0.844], [11.032, 4.819, 7.95], [9.743, 1.454, 6.401], [11.718, 11.997, 6.547], [0.94, 2.575, 9.332], [6.5, 1.942, 12.948], [6.751, 10.824, 11.26], [11.98, 4.196, 1.469], [9.599, 2.744, 10.855], [11.709, 4.662, 9.962], [9.225, 10.602, 10.835], [9.699, 5.569, 11.659]], "Si": [[4.048, 7.793, 6.053], [9.343, 12.923, 2.019], [8.643, 11.67, 6.346], [3.597, 0.467, 8.628], [6.498, 3.04, 8.109], [8.132, 8.347, 10.21], [1.228, 0.665, 11.433], [1.212, 5.684, 7.679], [8.092, 4.43, 9.039], [4.355, 12.218, 12.416], [9.084, 11.624, 11.895], [4.919, 5.772, 10.164], [6.899, 10.327, 9.88], [11.189, 12.802, 3.512], [11.946, 2.709, 1.544], [9.666, 4.555, 7.422], [5.68, 5.038, 1.724], [10.1, 1.695, 0.566], [12.176, 3.099, 5.602], [5.37, 8.539, 0.777], [5.202, 5.786, 6.066], [4.281, 6.868, 1.99], [9.582, 8.267, 6.814], [0.085, 11.693, 2.604], [10.817, 2.029, 11.296], [12.177, 3.935, 11.161], [7.649, 8.59, 3.97], [2.456, 7.638, 7.776], [9.938, 8.437, 3.362], [8.584, 10.872, 1.067], [5.232, 1.443, 2.771], [10.347, 9.326, 1.271], [4.844, 4.634, 8.137], [11.1, 7.321, 0.316], [10.149, 8.11, 9.054], [6.682, 9.849, 2.186], [4.057, 12.71, 1.727], [4.669, 2.03, 5.049], [2.882, 11.327, 9.248], [12.946, 5.396, 5.743], [0.905, 6.937, 4.197], [3.798, 0.235, 6.277], [7.109, 12.967, 5.309], [1.208, 10.815, 4.419], [8.168, 2.954, 4.267], [7.18, 6.213, 10.249], [4.779, 0.824, 10.718], [1.622, 12.897, 5.538], [2.875, 9.765, 3.154], [4.855, 10.122, 8.81], [2.328, 11.559, 11.502], [12.391, 10.368, 0.874], [6.514, 2.118, 11.468], [2.755, 3.993, 7.422], [2.656, 3.279, 0.162], [3.134, 7.601, 3.909], [6.758, 2.202, 5.967], [10.759, 11.602, 5.471], [3.55, 7.568, 9.806], [12.256, 1.912, 3.658], [10.924, 9.313, 5.236], [12.01, 9.384, 9.652], [0.236, 1.316, 6.799], [3.008, 2.219, 11.14], [0.877, 1.776, 0.501], [5.422, 9.643, 6.594], [7.559, 4.903, 3.117], [4.825, 10.99, 3.094], [9.154, 6.187, 5.907], [7.123, 6.395, 4.808], [1.768, 0.214, 1.96], [2.497, 3.664, 3.413], [1.55, 1.534, 3.817], [1.839, 2.058, 8.274], [10.962, 0.692, 9.381], [7.564, 0.955, 3.201], [8.306, 5.566, 12.156], [3.668, 4.133, 5.304], [7.735, 9.531, 6.148], [9.884, 2.851, 5.886], [5.178, 11.626, 5.328], [0.175, 8.903, 5.268], [4.203, 3.308, 1.868]]}}, "structure_relaxed_by_dft": {"cubic_cell_side_angstrom": 12.975, "positions_angstrom": {"H": [[8.461, 8.601, 11.552], [7.512, 11.459, 8.981], [2.857, 8.256, 10.825], [4.237, 9.349, 0.221], [2.347, 9.723, 1.787], [12.114, 10.734, 8.591], [7.837, 1.892, 11.094], [4.866, 8.696, 9.68], [0.532, 5.589, 8.966], [12.528, 7.259, 0.893], [5.308, 10.998, 12.283], [11.736, 6.088, 5.988], [12.087, 4.955, 12.249], [1.799, 8.943, 7.807], [0.363, 9.341, 0.36], [11.399, 7.364, 11.75], [10.957, 2.006, 8.556], [8.786, 5.342, 2.318], [6.108, 5.068, 0.265], [10.825, 12.737, 9.503], [10.066, 5.779, 4.7], [6.13, 3.58, 11.184], [11.725, 10.24, 10.928], [0.649, 3.502, 11.159], [8.188, 4.393, 12.67], [6.362, 1.86, 8.997], [2.208, 4.555, 0.014], [8.145, 6.765, 0.226], [8.814, 1.059, 9.159], [0.237, 8.604, 6.77], [1.587, 10.353, 12.008], [10.389, 12.202, 12.112], [8.915, 2.751, 1.054], [3.12, 3.211, 10.064], [0.265, 6.769, 2.898], [10.369, 6.872, 3.062], [0.075, 0.619, 10.342], [0.222, 8.833, 9.641], [10.661, 6.806, 9.321], [4.386, 5.159, 11.313], [6.002, 7.898, 12.513], [12.234, 11.416, 12.844], [8.152, 12.838, 11.509], [1.469, 4.431, 2.834], [3.169, 6.391, 1.081], [8.741, 3.678, 10.108], [1.755, 10.898, 8.287], [8.98, 11.928, 7.794], [10.489, 6.086, 0.693], [11.058, 4.844, 7.95], [9.759, 1.382, 6.42], [11.848, 11.737, 6.449], [1.051, 2.644, 9.314], [6.387, 2.016, 0.035], [6.727, 10.848, 11.173], [12.08, 4.107, 1.435], [9.512, 3.318, 11.462], [11.818, 4.475, 9.906], [9.133, 10.754, 10.755], [9.699, 5.861, 11.544]], "Si": [[4.121, 7.725, 5.974], [9.387, 12.841, 2.058], [8.772, 11.608, 6.355], [3.631, 0.478, 8.62], [6.546, 3.032, 8.1], [8.158, 8.425, 10.092], [1.164, 0.658, 11.363], [1.28, 5.673, 7.677], [8.128, 4.453, 9.008], [4.35, 12.12, 12.37], [9.009, 11.695, 11.901], [4.945, 5.825, 10.1], [6.874, 10.386, 9.777], [11.287, 12.752, 3.497], [12.0, 2.628, 1.61], [9.714, 4.508, 7.399], [5.729, 4.941, 1.705], [10.007, 1.762, 0.772], [12.315, 2.935, 5.748], [5.33, 8.486, 0.742], [5.241, 5.696, 6.042], [4.325, 6.772, 1.962], [9.659, 8.204, 6.728], [0.188, 11.56, 2.684], [10.55, 2.26, 11.544], [12.192, 3.891, 11.22], [7.678, 8.513, 3.925], [2.51, 7.661, 7.663], [9.947, 8.286, 3.246], [8.587, 10.819, 1.041], [5.294, 1.349, 2.779], [10.353, 9.281, 1.207], [4.846, 4.58, 8.134], [11.189, 7.313, 0.247], [10.207, 8.19, 8.983], [6.698, 9.768, 2.146], [4.113, 12.617, 1.702], [4.726, 1.967, 5.049], [2.846, 11.34, 9.201], [0.002, 5.288, 5.772], [0.949, 6.825, 4.224], [3.868, 0.186, 6.278], [7.193, 12.924, 5.388], [1.316, 10.769, 4.569], [8.278, 2.889, 4.267], [7.206, 6.276, 10.169], [4.824, 0.753, 10.718], [1.665, 12.927, 5.617], [2.897, 9.711, 3.18], [4.798, 10.071, 8.759], [2.273, 11.55, 11.459], [12.394, 10.351, 0.904], [6.457, 2.171, 11.525], [2.771, 3.914, 7.407], [2.672, 3.142, 0.162], [3.162, 7.516, 3.861], [6.821, 2.18, 5.961], [10.838, 11.468, 5.378], [3.63, 7.679, 9.688], [12.379, 1.855, 3.733], [10.976, 9.182, 5.073], [11.946, 9.642, 9.586], [0.047, 0.971, 7.023], [3.007, 2.139, 11.096], [0.881, 1.632, 0.507], [5.493, 9.553, 6.565], [7.622, 4.812, 3.089], [4.874, 10.912, 3.107], [9.198, 6.114, 5.862], [7.155, 6.314, 4.779], [1.827, 0.083, 1.936], [2.55, 3.552, 3.388], [1.664, 1.389, 3.785], [1.761, 1.972, 8.193], [10.256, 1.13, 9.53], [7.626, 0.869, 3.255], [8.333, 5.759, 12.12], [3.688, 4.058, 5.289], [7.813, 9.481, 6.11], [9.993, 2.77, 5.903], [5.268, 11.575, 5.342], [0.23, 8.805, 5.299], [4.259, 3.196, 1.84]]}}, "run_times": ["melt and quenches on learned NEPs in LAMMPS, and an anneal on PET-MAD-S 1.6, 6 runs (142 to 143 atoms): 5,023 to 6,261 s each on 4 vCPUs (AMD EPYC).", "r²SCAN+rVV10 relaxation in VASP, 6 runs (142 to 143 atoms): 324 to 742 s each on 16 vCPUs (AMD EPYC, Intel Xeon).", "r²SCAN response to a field in VASP, 4 runs (143 atoms): 467 to 2,133 s each on 16 vCPUs (AMD EPYC, Intel Xeon).", "r²SCAN+rVV10 force constants in VASP, 4 runs (143 atoms): 679 to 1,738 s each on 16 vCPUs (AMD EPYC).", "r²SCAN+rVV10 elastic constants in VASP, 6 runs (142 to 143 atoms): 483 to 1,481 s each on 16 vCPUs (AMD EPYC, Intel Xeon).", "HSE06 levels in VASP, 4 runs (143 atoms): 92 to 120 s each on 16 vCPUs (AMD EPYC).", "r²SCAN optical spectrum in VASP, 4 runs (143 atoms): 398 to 593 s each on 16 vCPUs (AMD EPYC)."]}